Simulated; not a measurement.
{"formula": "HfB2O5", "space_group": "P2_1/c", "property": "the elastic constants, and the bulk, shear and Young's moduli", "method": {"name": "small strains, starting from the crystal as relaxed in optB86b-vdW", "program": "VASP 6.6.1", "run_in": "optB86b-vdW", "as_run": ["VASP strained the relaxed crystal, in optB86b-vdW."], "in_general": "The cell is strained slightly along each independent direction, its atoms are relaxed, and the elastic constants are read from the stresses, in the ground state's own method and magnetic order. The moduli are Hill's means for a dense polycrystal at 0 K. They say how a perfect crystal gives at first, and nothing of when it yields or breaks. Our DFT code, VASP or ABINIT gives the forces and stresses, and our own scripts fit the constants to them. Outside our DFT code they also relax the atoms, and they correct VASP's stress for its cutoff."}, "notes": ["VASP strained the relaxed crystal, in optB86b-vdW."], "values": {"bulk_modulus_in_GPa": 231, "shear_modulus_in_GPa": 142, "Young's_modulus_in_GPa": 353}, "structure": {"cell": {"a": 4.39, "b": 6.927, "c": 8.994, "beta": 90.76}, "sites": [["Hf", "4e", 0.0015, 0.1128, 0.1708], ["B", "4e", 0.4638, 0.0865, 0.6661], ["B", "4e", 0.4735, 0.7286, 0.5766], ["O", "4e", 0.2126, 0.5898, 0.8213], ["O", "4e", 0.2322, 0.5958, 0.5319], ["O", "4e", 0.3023, 0.1553, 0.8078], ["O", "4e", 0.3279, 0.6056, 0.1507], ["O", "4e", 0.3448, 0.2212, 0.5542]], "relaxed_in": "optB86b-vdW", "starting_structure": "a calculated one from the Materials Project"}, "notes_on_the_results": {"notes": ["Elastic constants in GPa (atoms relaxed under strains of about 1%, x along a and y in the plane of a and b): C₁₁ = 402, C₁₂ = 143, C₁₃ = 109, C₂₂ = 448, C₂₃ = 153, C₃₃ = 441, C₄₄ = 151, C₅₅ = 135, C₆₆ = 132, C₁₅ = −28.1, C₂₅ = −1.3, C₃₅ = −27.4, C₄₆ = −9.5.", "A polycrystal, by Hill's mean: bulk modulus 231 GPa, shear modulus 142 GPa, Young's modulus 353 GPa, Poisson's ratio 0.25."]}, "run_times": {"this_calculation": ["The learned potential PET-OMat, finite-difference Hessian to precondition DFT's relaxation, 9 runs (32 atoms): 17 to 23 s each on 4 vCPUs (AMD EPYC), summing to 2.9 min.", "VASP, optB86b-vdW relaxation in a fixed cell for the elastic constants, 9 runs (32 atoms, 72 k-points): from 5.7 min to 15 min (both of those: 3 steps) on 32 vCPUs (AMD EPYC), summing to 79 min.", "Together these used 43 vCPU-hours."]}}